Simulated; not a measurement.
{"formula": "Ba5Pt2O9", "space_group": "P321", "property": "point defect", "of": {"defect": "K on Ba's site", "site": ["Ba", "2d", "1/3", "2/3", 0.2466]}, "method": {"name": "HSE06 supercell at one k-point, with the atoms held where r²SCAN left them after a search in PBEsol, and corrected for its size", "program": "VASP 6.6.1, with our DFT code for the band gap and the permittivities, and pydefect 0.10.1 for the correction", "known_error": "Only two deep acceptors' levels were checked, which were 0.06 and 0.13 eV deeper than measured; it binds localised holes less deeply than our study in r²SCAN, by up to 2 eV in the widest gaps."}, "notes": ["Charges from +1 to −1 were calculated, in a supercell of 96 atoms whose images lie 10.2 Å apart. There, at one mean-value k-point, away from Γ, VASP relaxed ten defect structures with PBEsol, and then, with r²SCAN, the best at each charge that the defect held. A relaxation stops, often at its first step in the second functional, once it is predicted to gain under 4 meV more in the first or 8 meV in the second, and that gain is counted. One that runs out of steps may have up to 50 meV left. The size correction (after Kumagai and Oba) uses a static permittivity of 16.1 to 19.2 by axis. Of three sites it is on the one that is lowest at a charge of −1, by 0.01 and 0.34 eV in PBEsol. Its other charges were started only there, and on another site its levels may differ. Of the five sites that Ba has, only three were calculated.", "Only the nearest neighbours are listed, so longer bonds may be left out.", "In such a compound of Pt, HSE06's gap may be too wide as well as too narrow, and the levels' depths err with it.", "The remaining notes are on the crystal's structure and ground state.", "In our tests on compounds of Rh, Ir, Pd, Pt or Au with oxygen or a halogen, the gap in r²SCAN was typically 30 to 50% narrower than HSE06's, which may itself be too wide.", "With spin–orbit coupling a gap in r²SCAN is usually too narrow, so it needn't be nearer the real one than the gap without."], "caution": "The crystal's structure or ground state is in some doubt; see the notes after the results.", "values": {"host_band_gap_eV": 3.67, "stable_charges": [0, -1], "further_charges_may_be_stable": true, "transition_levels": [{"charges": "0/-1", "above_valence_band_eV": 0.62, "below_conduction_band_eV": 3.06}]}, "structure": {"cell": {"a": 10.188, "c": 8.926}, "sites": [["Ba", "1a", 0, 0, 0], ["Ba", "2d", "1/3", "2/3", 0.2466], ["Ba", "3e", 0.6339, 0, 0], ["Ba", "3f", 0.6697, 0, 0.5], ["Ba", "6g", 0.0313, 0.3347, 0.7361], ["Pt", "2c", 0, 0, 0.3458], ["Pt", "2d", "1/3", "2/3", 0.5912], ["Pt", "2d", "1/3", "2/3", 0.9001], ["O", "3f", 0.1484, 0, 0.5], ["O", "6g", 0.0069, 0.8329, 0.2215], ["O", "6g", 0.1718, 0.6497, 0.7458], ["O", "6g", 0.1754, 0.4897, 0.0251], ["O", "6g", 0.1764, 0.4938, 0.4664]], "relaxed_in": "r²SCAN", "starting_structure": "a calculated one from the Materials Project"}, "ground_state": {"method": "r²SCAN", "program": "our DFT code", "energy_above_hull_meV_per_atom": 0, "magnetic_order": "none"}, "notes_on_the_results": {"notes": ["VASP then ran HSE06 on three of the defect's structures and on the perfect cell, with the atoms held. Those are the states that were stable in r²SCAN or might become so, and the hybrid hasn't tested any other charge. The valence-band top is the perfect cell's highest level, moved by r²SCAN's step from its k-point to the true top, and the gap of 3.7 eV is HSE06's by our DFT code. These values leave out spin–orbit coupling, which narrows the ground state's gap by 0.12 eV.", "As the Fermi level rises through the gap, the defect's charge goes from 0 to −1. (0/−1) lies 0.62 eV above the valence-band top and 3.06 eV below the conduction-band bottom. No positive state was found to be stable in the gap (but no starting structure put a second hole into the first one's distortion).", "Counting from the valence-band top, the study from r²SCAN's energies, in the same gap, has (0/−1) at 0.84 eV. That study's energy at a charge of 0 isn't plain r²SCAN's, whose self-interaction tends to spread a carrier. The trapped hole's energy is taken from its orbital, as calculated in the same structure without that carrier.", "At a charge of −1, it has 6 O at 2.60 to 2.64 Å and 2 Pt at 3.08 Å, where Ba had 6 O at 2.59 to 2.62 Å and 2 Pt at 3.08 Å. At a charge of 0, with one unpaired electron and 87% of the atoms' spin on one Pt and two O, it has 6 O at 2.60 to 2.63 Å and 2 Pt at 3.06 Å, where Ba had 6 O at 2.59 to 2.62 Å and 2 Pt at 3.08 Å.", "With self-interaction taken out, the study in r²SCAN traps a hole 0.84 eV from the valence-band top, at a charge of 0. Methods can differ by half an eV or more on such a carrier, even on one structure.", "The remaining notes are on the crystal's structure and ground state.", "The ground state's band edges weren't searched for again with spin–orbit coupling, so its gap with that may be too wide."]}, "run_times": {"this_property": ["Our DFT code, r²SCAN single point (48 atoms, 18 k-points): 55 s on 4 vCPUs (AMD EPYC).", "Our DFT code, HSE06 single point with band energies (48 atoms, 18 k-points, bands at 1 k-point): 6.2 min on 32 vCPUs (AMD EPYC).", "Our DFT code, r²SCAN single point with band energies (48 atoms, 36 k-points, bands at 4 k-points): 20 s on 16 vCPUs (AMD EPYC).", "Our DFT code, r²SCAN DFPT Γ-point phonons, permittivity and Born charges with their ground state (48 atoms, 3×3×3 k-mesh, further k-points of its own for the field's response): 7.3 min on 16 vCPUs (AMD EPYC).", "pydefect, finite-size charge corrections, 20 runs: 2 to 7 s each on 4 vCPUs, summing to 64 s.", "Its runs, timed or not, include those on the perfect crystal, and the semilocal search for the defect's structures."]}}